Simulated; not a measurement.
{"material": "amorphous La₀.₉Sc₀.₁O₁.₀₉N₀.₂₇ on 4H-SiC", "family": "amorphous insulators on GaN and silicon carbide", "design": {"channel": "4H-SiC", "host": "La", "guest": "Sc", "share": 0.1, "nitrogen": 0.2}, "what": "one periodic stack of amorphous La₀.₉Sc₀.₁O₁.₀₉N₀.₂₇ and 4H-SiC(0001), with two interfaces", "formula": "La35Sc4C120H24N13O51Si120", "method": "Quenched from the melt with the learned potential PET-MAD, and partly relaxed in r²SCAN with the channel's inner planes held. The barriers use this stack's line-up, HSE06 edges for the channel, and dielectric-dependent PBE0 edges for the vibrating glass. The channel is two mirrored halves, whose backs are capped with hydrogen and face each other across a gap.", "check_against_measurements": {"summary": "Barriers for holes were compared with 18 photoemission values from three groups, mostly of simple oxides on GaN. A change of insulator within one group's values was 0.63 eV off, against 1.03 eV for predicting no change, but among the metal oxides alone it was hardly better than predicting no change. Barriers for electrons failed the same check (1.6 eV off, no better than no change), and oxynitrides, the interface's own dipole and the other properties are unchecked.", "properties": {"barrier for holes": {"bar": "missed, with an error in a change of 0.63 eV, where 0.5 was allowed and predicting no change gives 1.03", "least_change_taken_as_resolved": "0.65 eV"}}, "failed": {"barrier for electrons": "an error in a change of 1.63 eV, against a bar of 0.50 and 1.60 for predicting no change"}}, "known_limit": "Against 12 measured cases on GaN and SiC, ten of this method's conduction edges were within about 0.8 eV, as often high as low. MgO's was about 3 eV too low, and that of an oxide of Al and Ti 1.5 eV too high. So a change in the barrier for electrons between insulators was no better than predicting none.", "caveats": ["By our own rule, a cell is partly crystallised if its cations' strongest Bragg peak is over half a perfect crystal's. Glassy ones have 0.15 to 0.4 of it, and some lie between.", "The hybrid's gaps of these glasses can miss those of real films by about 2 eV either way. Silica's is 9.9 eV against a measured 8.9 (Afanas'ev and Stesmans, 2000), and MgO's barriers on GaN are 2.3 eV for holes and 0.1 for electrons, against a measured 1.2 and 2.8 (Supardan and colleagues, 2019)."], "quench_ps": 14.1, "partly_crystallised": false, "strongest_bragg_peak_of_the_cations": 0.313, "barriers_ev": {"electrons": -0.243, "holes": 0.586}, "r2scan_gap_at_one_k_point_ev": 1.05, "largest_force_left_ev_angstrom": 0.232, "structure_from_learned_potential": {"lattice_angstrom": [[9.228, 5.328, 0.0], [-9.228, 5.328, 0.0], [0.0, 0.0, 48.053]], "sites_fractional": [["Si", 0.993, 0.4981, 0.5728], ["Si", 0.1654, 0.8339, 0.5713], ["Si", 0.0037, 0.0041, 0.5717], ["Si", 0.1702, 0.342, 0.5711], ["Si", 0.3292, 0.6735, 0.5717], ["Si", 0.3357, 0.1671, 0.5698], ["Si", 0.5034, 0.499, 0.5702], ["Si", 0.6633, 0.8308, 0.5703], ["Si", 0.5026, 0.9997, 0.565], ["Si", 0.6656, 0.3296, 0.5714], ["Si", 0.8357, 0.6733, 0.5706], ["Si", 0.8356, 0.1633, 0.5709], ["C", 0.161, 0.6658, 0.5576], ["C", 0.3326, 0.9989, 0.5567], ["C", 0.1691, 0.1712, 0.5579], ["C", 0.3375, 0.5064, 0.5581], ["C", 0.4993, 0.8319, 0.5561], ["C", 0.5014, 0.3322, 0.5571], ["C", 0.6667, 0.6669, 0.5569], ["C", 0.8336, 0.997, 0.5576], ["C", 0.671, 0.1683, 0.5568], ["C", 0.8293, 0.5004, 0.5581], ["C", 0.0029, 0.8381, 0.5576], ["C", 0.9996, 0.3342, 0.558], ["Si", 0.165, 0.666, 0.5185], ["Si", 0.3328, 0.9993, 0.5174], ["Si", 0.1668, 0.1676, 0.5184], ["Si", 0.3339, 0.5013, 0.5185], ["Si", 0.4998, 0.8326, 0.5173], ["Si", 0.5005, 0.3335, 0.5179], ["Si", 0.6666, 0.6666, 0.5179], ["Si", 0.8338, 0.9994, 0.5183], ["Si", 0.6679, 0.1674, 0.5175], ["Si", 0.8327, 0.5001, 0.5187], ["Si", 0.0005, 0.834, 0.5183], ["Si", 0.0001, 0.3338, 0.5186], ["C", 0.1667, 0.5, 0.5049], ["C", 0.3333, 0.8333, 0.5049], ["C", 0.1667, 1.0, 0.5049], ["C", 0.3333, 0.3333, 0.5049], ["C", 0.5, 0.6667, 0.5049], ["C", 0.5, 0.1667, 0.5049], ["C", 0.6667, 0.5, 0.5049], ["C", 0.8333, 0.8333, 0.5049], ["C", 0.6667, 1.0, 0.5049], ["C", 0.8333, 0.3333, 0.5049], ["C", 0.0, 0.6667, 0.5049], ["C", 0.0, 0.1667, 0.5049], ["Si", 0.1667, 0.5, 0.4655], ["Si", 0.3333, 0.8333, 0.4655], ["Si", 0.1667, 1.0, 0.4655], ["Si", 0.3333, 0.3333, 0.4655], ["Si", 0.5, 0.6667, 0.4655], ["Si", 0.5, 0.1667, 0.4655], ["Si", 0.6667, 0.5, 0.4655], ["Si", 0.8333, 0.8333, 0.4655], ["Si", 0.6667, 1.0, 0.4655], ["Si", 0.8333, 0.3333, 0.4655], ["Si", 0.0, 0.6667, 0.4655], ["Si", 0.0, 0.1667, 0.4655], ["C", 0.1667, 0.6667, 0.4524], ["C", 0.3333, 0.0, 0.4524], ["C", 0.1667, 0.1667, 0.4524], ["C", 0.3333, 0.5, 0.4524], ["C", 0.5, 0.8333, 0.4524], ["C", 0.5, 0.3333, 0.4524], ["C", 0.6667, 0.6667, 0.4524], ["C", 0.8333, 0.0, 0.4524], ["C", 0.6667, 0.1667, 0.4524], ["C", 0.8333, 0.5, 0.4524], ["C", 0.0, 0.8333, 0.4524], ["C", 0.0, 0.3333, 0.4524], ["Si", 0.1667, 0.6667, 0.4131], ["Si", 0.3333, 0.0, 0.4131], ["Si", 0.1667, 0.1667, 0.4131], ["Si", 0.3333, 0.5, 0.4131], ["Si", 0.5, 0.8333, 0.4131], ["Si", 0.5, 0.3333, 0.4131], ["Si", 0.6667, 0.6667, 0.4131], ["Si", 0.8333, 0.0, 0.4131], ["Si", 0.6667, 0.1667, 0.4131], ["Si", 0.8333, 0.5, 0.4131], ["Si", 0.0, 0.8333, 0.4131], ["Si", 0.0, 0.3333, 0.4131], ["C", 1.0, 0.5, 0.4001], ["C", 0.1667, 0.8333, 0.4001], ["C", 0.0, 0.0, 0.4001], ["C", 0.1667, 0.3333, 0.4001], ["C", 0.3333, 0.6667, 0.4001], ["C", 0.3333, 0.1667, 0.4001], ["C", 0.5, 0.5, 0.4001], ["C", 0.6667, 0.8333, 0.4001], ["C", 0.5, 1.0, 0.4001], ["C", 0.6667, 0.3333, 0.4001], ["C", 0.8333, 0.6667, 0.4001], ["C", 0.8333, 0.1667, 0.4001], ["Si", 1.0, 0.5, 0.3607], ["Si", 0.1667, 0.8333, 0.3607], ["Si", 0.0, 0.0, 0.3607], ["Si", 0.1667, 0.3333, 0.3607], ["Si", 0.3333, 0.6667, 0.3607], ["Si", 0.3333, 0.1667, 0.3607], ["Si", 0.5, 0.5, 0.3607], ["Si", 0.6667, 0.8333, 0.3607], ["Si", 0.5, 1.0, 0.3607], ["Si", 0.6667, 0.3333, 0.3607], ["Si", 0.8333, 0.6667, 0.3607], ["Si", 0.8333, 0.1667, 0.3607], ["C", 0.1667, 0.6667, 0.3476], ["C", 0.3333, 0.0, 0.3476], ["C", 0.1667, 0.1667, 0.3476], ["C", 0.3333, 0.5, 0.3476], ["C", 0.5, 0.8333, 0.3476], ["C", 0.5, 0.3333, 0.3476], ["C", 0.6667, 0.6667, 0.3476], ["C", 0.8333, 0.0, 0.3476], ["C", 0.6667, 0.1667, 0.3476], ["C", 0.8333, 0.5, 0.3476], ["C", 0.0, 0.8333, 0.3476], ["C", 0.0, 0.3333, 0.3476], ["H", 0.1667, 0.6667, 0.3253], ["H", 0.3333, 0.0, 0.3253], ["H", 0.1667, 0.1667, 0.3253], ["H", 0.3333, 0.5, 0.3253], ["H", 0.5, 0.8333, 0.3253], ["H", 0.5, 0.3333, 0.3253], ["H", 0.6667, 0.6667, 0.3253], ["H", 0.8333, 0.0, 0.3253], ["H", 0.6667, 0.1667, 0.3253], ["H", 0.8333, 0.5, 0.3253], ["H", 0.0, 0.8333, 0.3253], ["H", 0.0, 0.3333, 0.3253], ["Si", 0.0014, 0.4994, 0.9964], ["Si", 0.1674, 0.855, 0.0032], ["Si", 0.0208, 0.9988, 0.0039], ["Si", 0.1695, 0.3333, 0.9998], ["Si", 0.3352, 0.6772, 0.9948], ["Si", 0.3098, 0.1442, 0.0029], ["Si", 0.4968, 0.4991, 0.9978], ["Si", 0.6748, 0.8309, 0.9979], ["Si", 0.4982, 0.0109, 0.0004], ["Si", 0.6694, 0.3353, 0.9983], ["Si", 0.8388, 0.6681, 0.9996], ["Si", 0.8322, 0.1618, 0.9963], ["C", 0.1675, 0.676, 0.0098], ["C", 0.3369, 0.0006, 0.0171], ["C", 0.1669, 0.1732, 0.0167], ["C", 0.3339, 0.5068, 0.011], ["C", 0.5064, 0.8402, 0.0099], ["C", 0.4913, 0.3251, 0.0099], ["C", 0.6667, 0.6623, 0.0119], ["C", 0.8425, 0.9985, 0.0108], ["C", 0.6704, 0.17, 0.0123], ["C", 0.8347, 0.4999, 0.012], ["C", 0.9949, 0.8271, 0.0167], ["C", 0.0002, 0.3324, 0.0112], ["Si", 0.1669, 0.6683, 0.0511], ["Si", 0.3343, 1.0, 0.0546], ["Si", 0.1666, 0.1683, 0.0544], ["Si", 0.3336, 0.5022, 0.0513], ["Si", 0.501, 0.8341, 0.051], ["Si", 0.4981, 0.3316, 0.0515], ["Si", 0.6664, 0.6658, 0.0517], ["Si", 0.835, 0.0, 0.0516], ["Si", 0.6681, 0.1678, 0.0518], ["Si", 0.8339, 0.4997, 0.0517], ["Si", 0.9985, 0.8315, 0.0544], ["Si", 0.9995, 0.3331, 0.0512], ["C", 0.1667, 0.5, 0.0654], ["C", 0.3333, 0.8333, 0.0654], ["C", 0.1667, 1.0, 0.0654], ["C", 0.3333, 0.3333, 0.0654], ["C", 0.5, 0.6667, 0.0654], ["C", 0.5, 0.1667, 0.0654], ["C", 0.6667, 0.5, 0.0654], ["C", 0.8333, 0.8333, 0.0654], ["C", 0.6667, 1.0, 0.0654], ["C", 0.8333, 0.3333, 0.0654], ["C", 0.0, 0.6667, 0.0654], ["C", 0.0, 0.1667, 0.0654], ["Si", 0.1667, 0.5, 0.1048], ["Si", 0.3333, 0.8333, 0.1048], ["Si", 0.1667, 1.0, 0.1048], ["Si", 0.3333, 0.3333, 0.1048], ["Si", 0.5, 0.6667, 0.1048], ["Si", 0.5, 0.1667, 0.1048], ["Si", 0.6667, 0.5, 0.1048], ["Si", 0.8333, 0.8333, 0.1048], ["Si", 0.6667, 1.0, 0.1048], ["Si", 0.8333, 0.3333, 0.1048], ["Si", 0.0, 0.6667, 0.1048], ["Si", 0.0, 0.1667, 0.1048], ["C", 0.1667, 0.6667, 0.1179], ["C", 0.3333, 0.0, 0.1179], ["C", 0.1667, 0.1667, 0.1179], ["C", 0.3333, 0.5, 0.1179], ["C", 0.5, 0.8333, 0.1179], ["C", 0.5, 0.3333, 0.1179], ["C", 0.6667, 0.6667, 0.1179], ["C", 0.8333, 0.0, 0.1179], ["C", 0.6667, 0.1667, 0.1179], ["C", 0.8333, 0.5, 0.1179], ["C", 0.0, 0.8333, 0.1179], ["C", 0.0, 0.3333, 0.1179], ["Si", 0.1667, 0.6667, 0.1572], ["Si", 0.3333, 0.0, 0.1572], ["Si", 0.1667, 0.1667, 0.1572], ["Si", 0.3333, 0.5, 0.1572], ["Si", 0.5, 0.8333, 0.1572], ["Si", 0.5, 0.3333, 0.1572], ["Si", 0.6667, 0.6667, 0.1572], ["Si", 0.8333, 0.0, 0.1572], ["Si", 0.6667, 0.1667, 0.1572], ["Si", 0.8333, 0.5, 0.1572], ["Si", 0.0, 0.8333, 0.1572], ["Si", 0.0, 0.3333, 0.1572], ["C", 1.0, 0.5, 0.1702], ["C", 0.1667, 0.8333, 0.1702], ["C", 0.0, 0.0, 0.1702], ["C", 0.1667, 0.3333, 0.1702], ["C", 0.3333, 0.6667, 0.1702], ["C", 0.3333, 0.1667, 0.1702], ["C", 0.5, 0.5, 0.1702], ["C", 0.6667, 0.8333, 0.1702], ["C", 0.5, 1.0, 0.1702], ["C", 0.6667, 0.3333, 0.1702], ["C", 0.8333, 0.6667, 0.1702], ["C", 0.8333, 0.1667, 0.1702], ["Si", 1.0, 0.5, 0.2096], ["Si", 0.1667, 0.8333, 0.2096], ["Si", 0.0, 0.0, 0.2096], ["Si", 0.1667, 0.3333, 0.2096], ["Si", 0.3333, 0.6667, 0.2096], ["Si", 0.3333, 0.1667, 0.2096], ["Si", 0.5, 0.5, 0.2096], ["Si", 0.6667, 0.8333, 0.2096], ["Si", 0.5, 1.0, 0.2096], ["Si", 0.6667, 0.3333, 0.2096], ["Si", 0.8333, 0.6667, 0.2096], ["Si", 0.8333, 0.1667, 0.2096], ["C", 0.1667, 0.6667, 0.2227], ["C", 0.3333, 0.0, 0.2227], ["C", 0.1667, 0.1667, 0.2227], ["C", 0.3333, 0.5, 0.2227], ["C", 0.5, 0.8333, 0.2227], ["C", 0.5, 0.3333, 0.2227], ["C", 0.6667, 0.6667, 0.2227], ["C", 0.8333, 0.0, 0.2227], ["C", 0.6667, 0.1667, 0.2227], ["C", 0.8333, 0.5, 0.2227], ["C", 0.0, 0.8333, 0.2227], ["C", 0.0, 0.3333, 0.2227], ["H", 0.1667, 0.6667, 0.245], ["H", 0.3333, 0.0, 0.245], ["H", 0.1667, 0.1667, 0.245], ["H", 0.3333, 0.5, 0.245], ["H", 0.5, 0.8333, 0.245], ["H", 0.5, 0.3333, 0.245], ["H", 0.6667, 0.6667, 0.245], ["H", 0.8333, 0.0, 0.245], ["H", 0.6667, 0.1667, 0.245], ["H", 0.8333, 0.5, 0.245], ["H", 0.0, 0.8333, 0.245], ["H", 0.0, 0.3333, 0.245], ["La", 0.0147, 0.1449, 0.7094], ["O", 0.2566, 0.4718, 0.8752], ["La", 0.5853, 0.065, 0.6951], ["N", 0.8149, 0.1365, 0.9611], ["O", 0.2185, 0.9722, 0.7699], ["O", 0.1304, 0.7321, 0.7186], ["La", 0.802, 0.1759, 0.7629], ["O", 0.4653, 0.0324, 0.9676], ["O", 0.3548, 0.1188, 0.6624], ["O", 0.4968, 0.4478, 0.91], ["La", 0.865, 0.46, 0.7088], ["La", 0.9772, 0.7808, 0.8723], ["O", 0.0041, 0.606, 0.8458], ["N", 0.0069, 0.5005, 0.9611], ["La", 0.2772, 0.7003, 0.8561], ["La", 0.8186, 0.9403, 0.6381], ["O", 0.8375, 0.692, 0.6042], ["O", 0.209, 0.81, 0.8927], ["N", 0.5729, 0.9907, 0.7803], ["La", 0.4898, 0.1365, 0.811], ["N", 0.0255, 0.2734, 0.8021], ["La", 0.062, 0.0674, 0.8047], ["O", 0.8733, 0.6989, 0.9662], ["La", 0.447, 0.6182, 0.6331], ["O", 0.3376, 0.4346, 0.6701], ["O", 0.0345, 0.5352, 0.6666], ["La", 0.261, 0.6378, 0.6939], ["O", 0.7244, 0.6717, 0.8695], ["Sc", 0.3054, 0.181, 0.7533], ["N", 0.9269, 0.9059, 0.6926], ["La", 0.96, 0.5282, 0.7987], ["O", 0.5124, 0.2968, 0.7414], ["O", 0.5666, 0.187, 0.9082], ["O", 0.8914, 0.9488, 0.8998], ["N", 0.3277, 0.7003, 0.6063], ["O", 0.2315, 0.0974, 0.7137], ["N", 0.7443, 0.3018, 0.8177], ["La", 0.9766, 0.8222, 0.7484], ["O", 0.5268, 0.7453, 0.9046], ["O", 0.8296, 0.147, 0.6044], ["La", 0.6884, 0.8789, 0.87], ["O", 0.0414, 0.2864, 0.9178], ["O", 0.1744, 0.8466, 0.6056], ["O", 0.8215, 0.9783, 0.827], ["O", 0.1292, 0.0305, 0.8507], ["O", 0.8936, 0.6071, 0.9098], ["La", 0.719, 0.5111, 0.6334], ["N", 0.8192, 0.2095, 0.7127], ["O", 0.0123, 0.0167, 0.6059], ["N", 0.8808, 0.9721, 0.7591], ["O", 0.8296, 0.422, 0.7567], ["La", 0.3481, 0.0692, 0.8797], ["Sc", 0.8445, 0.1847, 0.8269], ["La", 0.6581, 0.8151, 0.7922], ["La", 0.443, 0.3201, 0.6946], ["O", 0.6707, 0.3586, 0.6763], ["O", 0.5082, 0.2847, 0.8521], ["O", 0.6603, 0.6911, 0.6593], ["La", 0.7503, 0.3762, 0.8652], ["Sc", 0.1428, 0.666, 0.6271], ["La", 0.2085, 0.212, 0.6343], ["La", 0.4327, 0.0088, 0.6264], ["Sc", 0.6657, 0.4995, 0.7608], ["La", 0.0942, 0.7194, 0.942], ["La", 0.4813, 0.4965, 0.8632], ["La", 0.4433, 0.2487, 0.9421], ["O", 0.4096, 0.9525, 0.8442], ["O", 0.6449, 0.8194, 0.604], ["O", 0.343, 0.1561, 0.6034], ["O", 0.225, 0.3168, 0.7409], ["La", 0.0822, 0.2142, 0.877], ["O", 0.6719, 0.3448, 0.9642], ["N", 0.4755, 0.8184, 0.7135], ["O", 0.1847, 0.3044, 0.9666], ["O", 0.2166, 0.6343, 0.7843], ["O", 0.2922, 0.808, 0.6599], ["O", 0.3171, 0.2485, 0.7936], ["O", 0.5163, 0.492, 0.6045], ["La", 0.9973, 0.0799, 0.9425], ["O", 0.8401, 0.6632, 0.7835], ["N", 0.3376, 0.6938, 0.959], ["O", 0.6487, 0.0389, 0.6527], ["La", 0.2756, 0.4457, 0.7816], ["O", 0.184, 0.3597, 0.605], ["La", 0.1494, 0.9046, 0.684], ["La", 0.6831, 0.7624, 0.7067], ["La", 0.547, 0.905, 0.9411], ["O", 0.226, 0.1558, 0.9105], ["O", 0.5374, 0.588, 0.769], ["La", 0.3477, 0.8411, 0.758], ["O", 0.7466, 0.5983, 0.7249], ["O", 0.9992, 0.1725, 0.6586], ["O", 0.4976, 0.4949, 0.9634], ["O", 0.8507, 0.2195, 0.8678], ["O", 0.6563, 0.3093, 0.6055], ["O", 0.6856, 0.8219, 0.9636], ["N", 0.9763, 0.4936, 0.608], ["La", 0.8865, 0.3024, 0.6411], ["La", 0.6991, 0.6487, 0.9293], ["N", 0.1644, 0.9999, 0.9772], ["La", 0.2914, 0.4889, 0.9313], ["La", 0.8388, 0.3201, 0.9322], ["O", 0.5004, 0.7052, 0.8377]]}, "structure_after_r2scan": {"lattice_angstrom": [[9.228, 5.328, 0.0], [-9.228, 5.328, 0.0], [0.0, 0.0, 48.053]], "sites_fractional": [["Si", 0.991, 0.4958, 0.5732], ["Si", 0.1632, 0.8303, 0.5716], ["Si", 0.0031, 0.0022, 0.5716], ["Si", 0.1692, 0.3395, 0.5713], ["Si", 0.3271, 0.6694, 0.5719], ["Si", 0.3352, 0.1667, 0.5699], ["Si", 0.5028, 0.4972, 0.5702], ["Si", 0.6634, 0.8291, 0.5702], ["Si", 0.5017, 0.9984, 0.5604], ["Si", 0.6633, 0.328, 0.5713], ["Si", 0.8348, 0.6727, 0.5708], ["Si", 0.8351, 0.1606, 0.571], ["C", 0.1601, 0.6636, 0.5578], ["C", 0.3321, 0.9972, 0.5571], ["C", 0.1685, 0.1695, 0.558], ["C", 0.3365, 0.5042, 0.5582], ["C", 0.4982, 0.8303, 0.5564], ["C", 0.5001, 0.3305, 0.5569], ["C", 0.666, 0.6656, 0.5569], ["C", 0.833, 0.9954, 0.5576], ["C", 0.6698, 0.1663, 0.5569], ["C", 0.8282, 0.4991, 0.5584], ["C", 0.0026, 0.8364, 0.5576], ["C", 0.9985, 0.3322, 0.5583], ["Si", 0.1642, 0.665, 0.5186], ["Si", 0.3319, 0.9989, 0.5169], ["Si", 0.1668, 0.1678, 0.5185], ["Si", 0.3335, 0.5007, 0.5186], ["Si", 0.4995, 0.8315, 0.5168], ["Si", 0.5003, 0.3337, 0.518], ["Si", 0.667, 0.6664, 0.518], ["Si", 0.8341, 0.999, 0.5183], ["Si", 0.6685, 0.1679, 0.517], ["Si", 0.8323, 0.5003, 0.5188], ["Si", 0.0001, 0.8333, 0.5184], ["Si", 0.0003, 0.3334, 0.5188], ["C", 0.1667, 0.5, 0.5049], ["C", 0.3333, 0.8333, 0.5049], ["C", 0.1667, 1.0, 0.5049], ["C", 0.3333, 0.3333, 0.5049], ["C", 0.5, 0.6667, 0.5049], ["C", 0.5, 0.1667, 0.5049], ["C", 0.6667, 0.5, 0.5049], ["C", 0.8333, 0.8333, 0.5049], ["C", 0.6667, 1.0, 0.5049], ["C", 0.8333, 0.3333, 0.5049], ["C", 0.0, 0.6667, 0.5049], ["C", 0.0, 0.1667, 0.5049], ["Si", 0.1667, 0.5, 0.4655], ["Si", 0.3333, 0.8333, 0.4655], ["Si", 0.1667, 1.0, 0.4655], ["Si", 0.3333, 0.3333, 0.4655], ["Si", 0.5, 0.6667, 0.4655], ["Si", 0.5, 0.1667, 0.4655], ["Si", 0.6667, 0.5, 0.4655], ["Si", 0.8333, 0.8333, 0.4655], ["Si", 0.6667, 1.0, 0.4655], ["Si", 0.8333, 0.3333, 0.4655], ["Si", 0.0, 0.6667, 0.4655], ["Si", 0.0, 0.1667, 0.4655], ["C", 0.1667, 0.6667, 0.4524], ["C", 0.3333, 0.0, 0.4524], ["C", 0.1667, 0.1667, 0.4524], ["C", 0.3333, 0.5, 0.4524], ["C", 0.5, 0.8333, 0.4524], ["C", 0.5, 0.3333, 0.4524], ["C", 0.6667, 0.6667, 0.4524], ["C", 0.8333, 0.0, 0.4524], ["C", 0.6667, 0.1667, 0.4524], ["C", 0.8333, 0.5, 0.4524], ["C", 0.0, 0.8333, 0.4524], ["C", 0.0, 0.3333, 0.4524], ["Si", 0.1667, 0.6667, 0.4131], ["Si", 0.3333, 0.0, 0.4131], ["Si", 0.1667, 0.1667, 0.4131], ["Si", 0.3333, 0.5, 0.4131], ["Si", 0.5, 0.8333, 0.4131], ["Si", 0.5, 0.3333, 0.4131], ["Si", 0.6667, 0.6667, 0.4131], ["Si", 0.8333, 0.0, 0.4131], ["Si", 0.6667, 0.1667, 0.4131], ["Si", 0.8333, 0.5, 0.4131], ["Si", 0.0, 0.8333, 0.4131], ["Si", 0.0, 0.3333, 0.4131], ["C", 1.0, 0.5, 0.4001], ["C", 0.1667, 0.8333, 0.4001], ["C", 0.0, 0.0, 0.4001], ["C", 0.1667, 0.3333, 0.4001], ["C", 0.3333, 0.6667, 0.4001], ["C", 0.3333, 0.1667, 0.4001], ["C", 0.5, 0.5, 0.4001], ["C", 0.6667, 0.8333, 0.4001], ["C", 0.5, 1.0, 0.4001], ["C", 0.6667, 0.3333, 0.4001], ["C", 0.8333, 0.6667, 0.4001], ["C", 0.8333, 0.1667, 0.4001], ["Si", 1.0, 0.5, 0.3607], ["Si", 0.1667, 0.8333, 0.3607], ["Si", 0.0, 0.0, 0.3607], ["Si", 0.1667, 0.3333, 0.3607], ["Si", 0.3333, 0.6667, 0.3607], ["Si", 0.3333, 0.1667, 0.3607], ["Si", 0.5, 0.5, 0.3607], ["Si", 0.6667, 0.8333, 0.3607], ["Si", 0.5, 1.0, 0.3607], ["Si", 0.6667, 0.3333, 0.3607], ["Si", 0.8333, 0.6667, 0.3607], ["Si", 0.8333, 0.1667, 0.3607], ["C", 0.1667, 0.6667, 0.3476], ["C", 0.3333, 0.0, 0.3476], ["C", 0.1667, 0.1667, 0.3476], ["C", 0.3333, 0.5, 0.3476], ["C", 0.5, 0.8333, 0.3476], ["C", 0.5, 0.3333, 0.3476], ["C", 0.6667, 0.6667, 0.3476], ["C", 0.8333, 0.0, 0.3476], ["C", 0.6667, 0.1667, 0.3476], ["C", 0.8333, 0.5, 0.3476], ["C", 0.0, 0.8333, 0.3476], ["C", 0.0, 0.3333, 0.3476], ["H", 0.1667, 0.6667, 0.3253], ["H", 0.3333, 0.0, 0.3253], ["H", 0.1667, 0.1667, 0.3253], ["H", 0.3333, 0.5, 0.3253], ["H", 0.5, 0.8333, 0.3253], ["H", 0.5, 0.3333, 0.3253], ["H", 0.6667, 0.6667, 0.3253], ["H", 0.8333, 0.0, 0.3253], ["H", 0.6667, 0.1667, 0.3253], ["H", 0.8333, 0.5, 0.3253], ["H", 0.0, 0.8333, 0.3253], ["H", 0.0, 0.3333, 0.3253], ["Si", 0.0016, 0.4982, 0.997], ["Si", 0.1674, 0.8549, 0.0036], ["Si", 0.0193, 0.9983, 0.0045], ["Si", 0.1685, 0.3321, 0.0001], ["Si", 0.3344, 0.6759, 0.9951], ["Si", 0.3095, 0.144, 0.0033], ["Si", 0.4965, 0.4987, 0.9981], ["Si", 0.6729, 0.8304, 0.9979], ["Si", 0.4978, 0.0103, 0.0003], ["Si", 0.6685, 0.3356, 0.9988], ["Si", 0.8385, 0.6683, 0.0002], ["Si", 0.831, 0.1615, 0.9968], ["C", 0.1671, 0.675, 0.01], ["C", 0.3375, 0.0005, 0.0171], ["C", 0.1663, 0.1726, 0.0168], ["C", 0.3333, 0.5056, 0.0112], ["C", 0.5053, 0.8396, 0.0101], ["C", 0.4918, 0.3259, 0.0103], ["C", 0.6663, 0.6627, 0.012], ["C", 0.8408, 0.9978, 0.0109], ["C", 0.6693, 0.1699, 0.0124], ["C", 0.8348, 0.4999, 0.0122], ["C", 0.9948, 0.8269, 0.017], ["C", 0.9998, 0.3315, 0.0115], ["Si", 0.1666, 0.6686, 0.0512], ["Si", 0.3346, 1.0, 0.0546], ["Si", 0.1666, 0.1684, 0.0544], ["Si", 0.3334, 0.5019, 0.0512], ["Si", 0.501, 0.8341, 0.0509], ["Si", 0.4975, 0.331, 0.0515], ["Si", 0.6662, 0.6657, 0.0517], ["Si", 0.8353, 0.9999, 0.0517], ["Si", 0.6679, 0.1677, 0.0517], ["Si", 0.8337, 0.4995, 0.0517], ["Si", 0.9983, 0.8313, 0.0545], ["Si", 0.9993, 0.3329, 0.0512], ["C", 0.1667, 0.5, 0.0654], ["C", 0.3333, 0.8333, 0.0654], ["C", 0.1667, 1.0, 0.0654], ["C", 0.3333, 0.3333, 0.0654], ["C", 0.5, 0.6667, 0.0654], ["C", 0.5, 0.1667, 0.0654], ["C", 0.6667, 0.5, 0.0654], ["C", 0.8333, 0.8333, 0.0654], ["C", 0.6667, 1.0, 0.0654], ["C", 0.8333, 0.3333, 0.0654], ["C", 0.0, 0.6667, 0.0654], ["C", 0.0, 0.1667, 0.0654], ["Si", 0.1667, 0.5, 0.1048], ["Si", 0.3333, 0.8333, 0.1048], ["Si", 0.1667, 1.0, 0.1048], ["Si", 0.3333, 0.3333, 0.1048], ["Si", 0.5, 0.6667, 0.1048], ["Si", 0.5, 0.1667, 0.1048], ["Si", 0.6667, 0.5, 0.1048], ["Si", 0.8333, 0.8333, 0.1048], ["Si", 0.6667, 1.0, 0.1048], ["Si", 0.8333, 0.3333, 0.1048], ["Si", 0.0, 0.6667, 0.1048], ["Si", 0.0, 0.1667, 0.1048], ["C", 0.1667, 0.6667, 0.1179], ["C", 0.3333, 0.0, 0.1179], ["C", 0.1667, 0.1667, 0.1179], ["C", 0.3333, 0.5, 0.1179], ["C", 0.5, 0.8333, 0.1179], ["C", 0.5, 0.3333, 0.1179], ["C", 0.6667, 0.6667, 0.1179], ["C", 0.8333, 0.0, 0.1179], ["C", 0.6667, 0.1667, 0.1179], ["C", 0.8333, 0.5, 0.1179], ["C", 0.0, 0.8333, 0.1179], ["C", 0.0, 0.3333, 0.1179], ["Si", 0.1667, 0.6667, 0.1572], ["Si", 0.3333, 0.0, 0.1572], ["Si", 0.1667, 0.1667, 0.1572], ["Si", 0.3333, 0.5, 0.1572], ["Si", 0.5, 0.8333, 0.1572], ["Si", 0.5, 0.3333, 0.1572], ["Si", 0.6667, 0.6667, 0.1572], ["Si", 0.8333, 0.0, 0.1572], ["Si", 0.6667, 0.1667, 0.1572], ["Si", 0.8333, 0.5, 0.1572], ["Si", 0.0, 0.8333, 0.1572], ["Si", 0.0, 0.3333, 0.1572], ["C", 1.0, 0.5, 0.1702], ["C", 0.1667, 0.8333, 0.1702], ["C", 0.0, 0.0, 0.1702], ["C", 0.1667, 0.3333, 0.1702], ["C", 0.3333, 0.6667, 0.1702], ["C", 0.3333, 0.1667, 0.1702], ["C", 0.5, 0.5, 0.1702], ["C", 0.6667, 0.8333, 0.1702], ["C", 0.5, 1.0, 0.1702], ["C", 0.6667, 0.3333, 0.1702], ["C", 0.8333, 0.6667, 0.1702], ["C", 0.8333, 0.1667, 0.1702], ["Si", 1.0, 0.5, 0.2096], ["Si", 0.1667, 0.8333, 0.2096], ["Si", 0.0, 0.0, 0.2096], ["Si", 0.1667, 0.3333, 0.2096], ["Si", 0.3333, 0.6667, 0.2096], ["Si", 0.3333, 0.1667, 0.2096], ["Si", 0.5, 0.5, 0.2096], ["Si", 0.6667, 0.8333, 0.2096], ["Si", 0.5, 1.0, 0.2096], ["Si", 0.6667, 0.3333, 0.2096], ["Si", 0.8333, 0.6667, 0.2096], ["Si", 0.8333, 0.1667, 0.2096], ["C", 0.1667, 0.6667, 0.2227], ["C", 0.3333, 0.0, 0.2227], ["C", 0.1667, 0.1667, 0.2227], ["C", 0.3333, 0.5, 0.2227], ["C", 0.5, 0.8333, 0.2227], ["C", 0.5, 0.3333, 0.2227], ["C", 0.6667, 0.6667, 0.2227], ["C", 0.8333, 0.0, 0.2227], ["C", 0.6667, 0.1667, 0.2227], ["C", 0.8333, 0.5, 0.2227], ["C", 0.0, 0.8333, 0.2227], ["C", 0.0, 0.3333, 0.2227], ["H", 0.1667, 0.6667, 0.245], ["H", 0.3333, 0.0, 0.245], ["H", 0.1667, 0.1667, 0.245], ["H", 0.3333, 0.5, 0.245], ["H", 0.5, 0.8333, 0.245], ["H", 0.5, 0.3333, 0.245], ["H", 0.6667, 0.6667, 0.245], ["H", 0.8333, 0.0, 0.245], ["H", 0.6667, 0.1667, 0.245], ["H", 0.8333, 0.5, 0.245], ["H", 0.0, 0.8333, 0.245], ["H", 0.0, 0.3333, 0.245], ["La", 0.0201, 0.1431, 0.7079], ["O", 0.2535, 0.4661, 0.8753], ["La", 0.584, 0.0539, 0.6948], ["N", 0.8145, 0.1376, 0.9617], ["O", 0.2196, 0.9618, 0.7687], ["O", 0.1312, 0.7237, 0.7182], ["La", 0.8008, 0.159, 0.7623], ["O", 0.466, 0.0314, 0.9673], ["O", 0.3679, 0.1086, 0.6618], ["O", 0.4949, 0.454, 0.9104], ["La", 0.8689, 0.4517, 0.7098], ["La", 0.9722, 0.7609, 0.8721], ["O", 0.0298, 0.6131, 0.8461], ["N", 0.0097, 0.499, 0.9616], ["La", 0.2926, 0.7069, 0.86], ["La", 0.8178, 0.9329, 0.6372], ["O", 0.8373, 0.6935, 0.6045], ["O", 0.2027, 0.8131, 0.8954], ["N", 0.5774, 0.9845, 0.7827], ["La", 0.4815, 0.1314, 0.8107], ["N", 0.0187, 0.2611, 0.8067], ["La", 0.0551, 0.0556, 0.8059], ["O", 0.8744, 0.6999, 0.9668], ["La", 0.4454, 0.6115, 0.633], ["O", 0.3412, 0.4144, 0.6692], ["O", 0.0411, 0.5286, 0.6665], ["La", 0.2631, 0.6328, 0.6943], ["O", 0.7203, 0.6601, 0.8702], ["Sc", 0.2998, 0.1725, 0.7532], ["N", 0.9301, 0.9, 0.6928], ["La", 0.9579, 0.5127, 0.8012], ["O", 0.5085, 0.2848, 0.7423], ["O", 0.5652, 0.1936, 0.9071], ["O", 0.8662, 0.9108, 0.9059], ["N", 0.3272, 0.6957, 0.6066], ["O", 0.2397, 0.0969, 0.7127], ["N", 0.7372, 0.2946, 0.8202], ["La", 0.9749, 0.8108, 0.7496], ["O", 0.4962, 0.7556, 0.8998], ["O", 0.8237, 0.1415, 0.6044], ["La", 0.6958, 0.8759, 0.8708], ["O", 0.0321, 0.2838, 0.9169], ["O", 0.1741, 0.8421, 0.6058], ["O", 0.814, 0.9582, 0.8268], ["O", 0.1122, 0.0226, 0.8534], ["O", 0.8894, 0.5951, 0.9109], ["La", 0.7225, 0.5068, 0.6326], ["N", 0.8198, 0.1986, 0.7126], ["O", 0.0116, 0.014, 0.6056], ["N", 0.8839, 0.9621, 0.7609], ["O", 0.8267, 0.408, 0.7574], ["La", 0.3297, 0.0651, 0.8799], ["Sc", 0.819, 0.1573, 0.8257], ["La", 0.6511, 0.7949, 0.7936], ["La", 0.4553, 0.3137, 0.6942], ["O", 0.6847, 0.3569, 0.6755], ["O", 0.4939, 0.2754, 0.8523], ["O", 0.659, 0.6836, 0.6592], ["La", 0.7238, 0.3412, 0.868], ["Sc", 0.1431, 0.6612, 0.6274], ["La", 0.2101, 0.2088, 0.6343], ["La", 0.4326, 0.0039, 0.6262], ["Sc", 0.6664, 0.4844, 0.7618], ["La", 0.0941, 0.7185, 0.9425], ["La", 0.4794, 0.4923, 0.8629], ["La", 0.4435, 0.2541, 0.9418], ["O", 0.3971, 0.9546, 0.8447], ["O", 0.6406, 0.8158, 0.6038], ["O", 0.3427, 0.1519, 0.6034], ["O", 0.2117, 0.3022, 0.7428], ["La", 0.0757, 0.2204, 0.8755], ["O", 0.6699, 0.3462, 0.9646], ["N", 0.4783, 0.8116, 0.7143], ["O", 0.1815, 0.3026, 0.9669], ["O", 0.2108, 0.6194, 0.782], ["O", 0.2942, 0.8024, 0.6598], ["O", 0.3072, 0.231, 0.7943], ["O", 0.5155, 0.4878, 0.6045], ["La", 0.9949, 0.0775, 0.9425], ["O", 0.8399, 0.6498, 0.7845], ["N", 0.3374, 0.6924, 0.9593], ["O", 0.646, 0.0296, 0.6524], ["La", 0.2712, 0.4332, 0.7835], ["O", 0.183, 0.3557, 0.6053], ["La", 0.1519, 0.8985, 0.6846], ["La", 0.6874, 0.7539, 0.7061], ["La", 0.5408, 0.9013, 0.9404], ["O", 0.2199, 0.1616, 0.9114], ["O", 0.5316, 0.5623, 0.7725], ["La", 0.3498, 0.8335, 0.7589], ["O", 0.7412, 0.5842, 0.7256], ["O", 0.998, 0.1664, 0.6579], ["O", 0.4957, 0.4937, 0.9638], ["O", 0.8226, 0.1724, 0.8674], ["O", 0.6527, 0.3027, 0.6052], ["O", 0.6816, 0.8209, 0.9636], ["N", 0.973, 0.4925, 0.6084], ["La", 0.8852, 0.2969, 0.6412], ["La", 0.7067, 0.6502, 0.9298], ["N", 0.1641, 0.9998, 0.9782], ["La", 0.2848, 0.4839, 0.9317], ["La", 0.8379, 0.3207, 0.9338], ["O", 0.4988, 0.6972, 0.8367]]}, "definitions": "The barrier for holes is the channel's valence edge less the insulator's, and that for electrons is the insulator's conduction edge less the channel's. By our own rule, the glass's valence edge passes over one filled level for every 20 anions, which in oxides usually puts it 0.2 to 0.7 eV under the highest, and with nitrogen can put it further. Its conduction edge passes over up to as many empty levels that are spread over fewer than ten atoms.", "run_times": ["r²SCAN and HSE06 on the channel's crystal (8 atoms): 8 s on 16 vCPUs (Intel Xeon).", "melt, quench and vibrations of the glass with PET-MAD, 6 runs (92 atoms): 1,493 to 1,580 s each on 4 vCPUs (AMD EPYC).", "r²SCAN relaxation of the glass in the DFT code, 6 runs (92 atoms): 249 to 747 s each on 16 vCPUs (AMD EPYC, Intel Xeon).", "levels of the glass in the DFT code, once with HSE06 and twice with dielectric-dependent PBE0, 6 runs (92 atoms): 270 to 1,005 s each on 16 vCPUs (AMD EPYC, Intel Xeon).", "melt and quench of the insulator on the channel with PET-MAD, 10 runs (271 atoms): 1,049 to 1,823 s each on 16 vCPUs (AMD EPYC).", "r²SCAN relaxation of the stack in the DFT code, 10 runs (367 atoms): 243 to 1,131 s each on 16 vCPUs (AMD EPYC, Intel Xeon)."]}